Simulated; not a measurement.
{"formula": "Ti3Ni2In3", "space_group": "P-62m", "property": "electric field gradients and quadrupole couplings", "method": {"name": "r²SCAN", "program": "our DFT code", "known_error": "In our tests on 74 crystals, none a known magnet or with a U, 83 quadrupole couplings lay typically 10% from the measured ones, but small ones can be far off, and in four salts with nearly degenerate d orbitals Fe's Mössbauer splittings were mostly 1.6 to 3 times too large."}, "notes": ["The gradients are for atoms at rest. Vzz is the tensor's principal value of largest size. A coupling is the size of eQVzz/h, for the isotope's tabulated quadrupole moment Q (Stone, IAEA, INDC(NDS)-0833, 2021).", "Spin–orbit coupling is left out, which can move the gradients at and beside In. In our tests it moved some heavy elements' by next to nothing, and Bi's in Bi₂Se₃ by over half.", "The gradient at Ni is less sure than the known error says. In our repeats of gradients over 0.3 × 10²¹ V/m² that passed our other checks, our DFT code's and VASP's sizes differed by over a quarter at 17 of 48 sites of Ni and 12 of 44 of Ir, against 4% of all others.", "The gradients are those of the magnetic state, whose order, uneven filling of the orbitals or slight distortion can give a site a gradient or an asymmetry that the structure's symmetry forbids. Where it makes a site's atoms differ, the largest is given. An NQR line leaves out the hyperfine field of that order, which would split it."], "caution": "Some of these results are doubtful; see the notes after them.", "values": {"sites": {"Ti": {"Vzz_1e21_V_per_m2": 3.71, "asymmetry": 0.65, "isotope": "49Ti", "quadrupole_coupling_size_MHz": 22.2, "highest_NQR_line_MHz": 4.54}, "Ni": {"Vzz_1e21_V_per_m2": 1.21, "asymmetry": 0.0, "isotope": "61Ni", "quadrupole_coupling_size_MHz": 4.73, "highest_NQR_line_MHz": 2.37}, "In": {"Vzz_1e21_V_per_m2": -9.06, "asymmetry": 0.41, "Vzz_axis": "at right angles to c", "isotope": "115In", "quadrupole_coupling_size_MHz": 169, "highest_NQR_line_MHz": 27.8}}}, "structure": {"cell": {"a": 7.125, "c": 3.041}, "sites": [["Ti", "3f", 0.4165, 0, 0], ["Ni", "2d", "1/3", "2/3", 0.5], ["In", "3g", 0.7584, 0, 0.5]], "relaxed_in": "r²SCAN", "starting_structure": "a calculated one from the Alexandria database"}, "ground_state": {"method": "r²SCAN", "program": "our DFT code", "energy_above_hull_meV_per_atom": 47, "magnetic_order": "ferromagnetic", "kind_of_order_is_decided_in_this_method": false}, "notes_on_the_results": {"notes": ["By Löwdin's projections, In's p orbital along the axis of Vzz holds 0.98 electrons, and the two across it 0.78 each on average. These counts move charge from anions to cations, so they compare only between sites with like neighbours, and to about 0.03 electron. In our tests an imbalance of under 0.2 electron followed the gradient poorly.", "At Ti and Ni, a coarser mesh of k-points may change the gradient by up to a quarter, or by 0.04 × 10²¹ V/m² where it is small.", "The remaining notes are on the crystal's structure and ground state.", "The magnetic order is undecided, since the lowest states are too close to rank with confidence. DFT often gives a metal weak moments that the real one lacks, so this one's may not be real."]}, "run_times": {"this_property": ["Our DFT code, r²SCAN single point with electric field gradients, 2 runs (8 atoms, spin-polarised): 55 s (1,701 k-points) and 79 s (3,888 k-points) on 16 vCPUs (AMD EPYC).", "Our DFT code, r²SCAN single point (8 atoms, 784 k-points, spin-polarised): 2.5 min on 4 vCPUs (AMD EPYC).", "Together these used 46 vCPU-minutes."]}}